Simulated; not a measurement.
{"film": "amorphous Ga–Zn oxide (Ga:Zn = 2:1)", "defect": "one H in an oxygen vacancy", "method": "Plane-wave PAW DFT in VASP 6.6.1, with the potentials In_d, Ga_d_GW, Zn, O and H, at 450 eV, in a periodic amorphous cell of about 72 metal atoms, made self-consistent at the one k-point (¼, ¼, ¼). Each run begins with a rough one in PBEsol, which in a charged cell gives a BRMIX warning, as it starts from neutral atoms. Every run is a single point at a structure that r²SCAN relaxed in our DFT code, in a cell that a learned potential had quenched. A defect's structure is a minimum from a search about one site. It needn't be the lowest there, nor its charge the stable one. The cell has one defect for about 100 O, and a uniform background cancels any charge. Its O are matched to the perfect film's by the least movement, which also names any vacant site, and a distance from the defect is from the nearest of that site and its H. r²SCAN and LAK are meta-GGAs, and HSE06 is a screened hybrid. A shift is a core electron's binding energy, as XPS sees it, less its element's mean in the perfect cell. An initial-state shift has no hole, and is that of the depth of r²SCAN's 1s level, for the metals too. A shift with the hole comes from the cost in total energy of taking an electron from one atom's O 1s, In 3d, Ga 2p or Zn 2p shell and out of the cell, while the valence electrons relax, without spin, and the atoms and the other core electrons are held. That cost less the 1s level's depth is set against its mean over eight O, or two atoms of that metal, drawn at random from the perfect cell, and the difference is added to the initial-state shift. A defect's cell is aligned with the perfect one on the levels of the half of the atoms that lie furthest from the defect. The atoms described are any hydroxyl's O, the nearest metal to any H on metal and, where electrons are trapped, the nearby metal or pair of metals whose spheres gain most s electrons in r²SCAN. Beside an H, those must also match the metals that hold the electrons in our DFT code. If that leaves no O or no metal, the most changed one is added, which is that within 4 Å whose 1s level the defect moves most, up or down. In, Ga and Zn count as bonded to O within 2.65, 2.35 and 2.5 Å, and to H within 2.45, 2.2 and 2.25, and H to O within 1.3.", "film's_making": "The film is modelled by 8 cubic, periodic and stoichiometric cells of 168 atoms, with no surface and no hydrogen of their own. A learned potential cooled each from a melt, at 10 K/ps from 1,900 to 700 K, at no pressure. r²SCAN relaxed the cells to zero pressure, though a cube keeps a shear stress of about 1 GPa, and aged them: it put a vacancy (neutral, and +2) or a proton at each O, or a hydride beside each metal atom, relaxed, undid that and relaxed again, and kept any form that was over 0.04 eV lower with no O–O or metal–metal bond. A wider search can still find lower ones. A sputtered or ALD film isn't made so, and its structure may differ.", "known_errors": "An initial-state shift can have the wrong sign beside a defect: in our first 450 or so defects, r²SCAN's hole added 0.4 to 1.0 eV at a hydroxyl, and took 0.3 to 1.0 eV from a metal with trapped electrons, 0.2 ± 0.1 from a hydride's metal and 0.1 ± 0.2 from an O beside a vacancy. Beside a charged defect that was alone, with no free carriers, the shifts would be roughly 0.2 eV higher for each positive charge and lower for each negative one, which can be 100% of them, and that isn't added. The few drawn atoms leave the zero of the shifts with a hole unsure by about 0.04 eV, or 8% of a shift of 0.5 eV. In five defects' cells, a cutoff of 600 eV or four k-points moved r²SCAN's shifts by at most 0.01 eV, or 2% of their mean size. Between gases, such shifts were within about 5% of those of PySCF with all electrons, though each metal had only two or three gases. No larger cell was tried, and no second code has repeated a film.", "lab_check": "Against hydroxyls' measured O 1s shifts in eight crystalline hydroxides and oxyhydroxides, r²SCAN's were 14% (0.16 eV) off on average, mostly too small, which passes our bar of 25%. LAK's and HSE06's were 12% off. In amorphous InGaZnO₄, ZnGa₂O₄ and ZnAl₂O₄, seven separations of O 1s from a metal's line, less the same in that metal's own oxide, were 92% (0.23 eV) off in r²SCAN, which misses that bar, though the sources themselves scatter by 0.1 to 0.3 eV. The shifts of metal–metal bonds in GaSe and InSe had the right sign and were 33% too small, but are too few for a test. No shift at a vacancy or a hydride was checked.", "series": "XPS shifts: single H atoms in oxygen vacancies in amorphous Ga–Zn oxide (Ga:Zn = 2:1)", "cell": {"name": "cell 6, site 79", "atoms_with_no_defect": "Ga48 Zn24 O96", "side_Å": 12.84, "film's_density_g/cm³": 5.08}, "charge": "−1", "hydrogen_is": "H on metal", "metals_about_the_vacant_site_in_the_perfect_film": "Ga3", "atoms_within_4_Å_of_the_defect_or_described_below,_by_their_numbers_in_this_cell,_xyz_in_Å": "the vacant site: -0.22 1.17 0.42; H 167: 0.00 0.00 0.00; Ga 40: 1.52 -0.11 -0.02; Ga 24: -0.23 2.73 0.19; Ga 35: -1.12 1.04 1.89; O 157: 1.52 2.69 -0.56; O 120: -1.91 -0.82 -1.45; O 128: 0.33 0.37 2.84; O 90: 2.07 -1.84 -0.39; O 105: 2.24 0.31 -1.78; O 135: -2.45 -0.27 1.69; O 121: 2.66 0.42 1.31; O 79: -1.21 3.61 -1.16; O 101: -0.13 4.19 1.45; Zn 49: -3.20 -0.24 -0.14; O 136: -3.46 1.76 -0.19; Ga 6: -1.53 -2.58 -1.66; O 156: -0.58 -3.37 -0.35; Ga 20: 1.61 1.60 3.36; O 160: -1.80 2.29 3.33; Zn 68: -1.91 0.18 -3.09; Ga 32: 2.25 2.10 -2.19; Ga 8: -2.86 2.91 -1.54; Ga 42: 2.76 -1.48 -2.02; Ga 38: -1.57 4.00 2.58; Zn 53: 1.32 -3.58 -0.11", "about_this_form": ["Its H is bonded as at charge +1, and metals nearby trap the two further electrons. Except in Ga-rich films with no In, such forms nearly always lie over their site's form at +1 in HSE06, even with the Fermi level at the conduction edge."], "atoms": [{"line": "O 1s of atom 90", "is": "the most changed O within 4 Å", "neighbours_(and_how_many_O_each_metal_has)": "Ga at 1.80 Å (4 O), Ga at 1.85 Å (3 O), Zn at 1.92 Å (4 O)", "from_the_defect_Å": 2.8, "in_the_perfect_film": "Ga at 1.83 Å (4 O), Ga at 1.85 Å (4 O), Zn at 1.96 Å (4 O)", "moved_from_there_Å": 0.61, "initial-state_shift_in_r²SCAN_eV": -0.64, "of_which_the_change_from_the_perfect_film_eV": -0.49, "shift_with_the_hole_eV": {"r²SCAN": -0.49, "LAK": -0.51, "HSE06": -0.51}}, {"line": "Ga 2p of atom 40", "is": "the nearest metal to an H on metal", "neighbours": "O at 1.83, 1.85 and 1.95 Å; H at 1.52 Å; nearest metal Ga at 2.72 Å", "from_the_defect_Å": 1.52, "in_the_perfect_film": "O at 1.83, 1.85, 1.90 and 1.93 Å; nearest metal Ga at 2.77 Å", "moved_from_there_Å": 0.36, "initial-state_shift_in_r²SCAN_eV": -0.36, "of_which_the_change_from_the_perfect_film_eV": -0.78, "shift_with_the_hole_eV": {"r²SCAN": -0.49, "LAK": -0.52, "HSE06": -0.55}}, {"line": "Ga 2p of atom 24", "is": "a metal with a share of the trapped electrons", "neighbours": "O at 1.89, 1.91 and 1.92 Å; nearest metal Ga at 2.55 Å", "from_the_defect_Å": 1.58, "in_the_perfect_film": "O at 1.81, 1.81, 1.86 and 1.87 Å; nearest metal Ga at 3.05 Å", "moved_from_there_Å": 0.44, "s_electrons_gained_in_r²SCAN": 0.09, "initial-state_shift_in_r²SCAN_eV": 0.02, "of_which_the_change_from_the_perfect_film_eV": -0.25, "shift_with_the_hole_eV": {"r²SCAN": -0.43, "LAK": -0.44, "HSE06": -0.47}}, {"line": "Ga 2p of atom 35", "is": "a metal with a share of the trapped electrons", "neighbours": "O at 1.86, 1.88 and 2.03 Å; nearest metal Ga at 2.55 Å", "from_the_defect_Å": 1.73, "in_the_perfect_film": "O at 1.82, 1.82, 1.90 and 1.94 Å; nearest metal Zn at 3.16 Å", "moved_from_there_Å": 0.38, "s_electrons_gained_in_r²SCAN": 0.09, "initial-state_shift_in_r²SCAN_eV": 0.03, "of_which_the_change_from_the_perfect_film_eV": -0.28, "shift_with_the_hole_eV": {"r²SCAN": -0.44, "LAK": -0.46, "HSE06": -0.49}}], "other_atoms_within_4_Å": {"columns": "the atom (and its neighbours), its distance from the defect in Å, its initial-state shift in r²SCAN, and the change in that from the perfect film, in eV", "rows": ["O 157 (Ga2Zn) 2.51 -0.01 -0.12", "O 120 (GaZn2) 2.54 -0.44 -0.01", "O 128 (Ga2Zn) 2.61 -0.41 -0.23", "O 105 (Ga3) 2.88 0.02 -0.35", "O 135 (Ga2Zn) 2.95 -0.14 -0.25", "O 121 (Ga2Zn) 2.99 -0.18 -0.28", "O 79 (Ga2Zn) 3.07 -0.01 -0.32", "O 101 (Ga3) 3.19 0.26 -0.48", "Zn 49 (4 O) 3.22 -0.29 -0.04", "O 136 (Ga2Zn) 3.35 -0.01 -0.13", "Ga 6 (4 O) 3.43 -0.19 0.07", "O 156 (GaZn2) 3.44 -0.33 0.10", "Ga 20 (4 O) 3.49 0.06 -0.07", "O 160 (Ga4, was Ga3) 3.50 0.28 -0.14", "Zn 68 (4 O) 3.64 -0.25 -0.04", "Ga 32 (4 O) 3.70 0.13 -0.02", "Ga 8 (4 O) 3.73 -0.14 -0.10", "Ga 42 (4 O) 3.73 -0.12 -0.31", "Ga 38 (4 O) 3.81 0.22 -0.11", "Zn 53 (4 O) 3.82 -0.59 -0.16"]}, "initial-state_shifts_in_r²SCAN_of_the_cell's_95_O": {"mean_change_from_the_perfect_film_of_the_12_within_4_Å_eV": -0.23, "greatest_eV": {"here": 0.81, "at_the_same_sites_in_the_perfect_film": 0.83}, "number_over_+0.8_eV": {"here": 1, "at_the_same_sites_in_the_perfect_film": 1}}, "rough_addition_to_the_shifts_beside_the_defect_if_it_were_alone,_with_no_background_or_free_carriers,_as_a_point_charge_in_the_film's_calculated_static_permittivity_eV": -0.25, "mean_seconds_for_one_hole_on_16_vCPUs,_with_the_last_two_starting_from_r²SCAN's_orbitals": {"the start in PBEsol": 270, "r²SCAN": 323, "LAK": 351, "HSE06": 2964}, "run_times": ["r²SCAN ground state, with core levels and field gradients, in VASP, 2 runs (168 atoms): 411 to 468 s each on 16 vCPUs (Intel Xeon).", "single points with a core hole in r²SCAN, then LAK, then HSE06, in VASP, 4 runs (168 atoms): 2,879 to 4,678 s each on 16 vCPUs (AMD EPYC, Intel Xeon).", "LAK ground state, with core levels and field gradients, in VASP (168 atoms): 545 s on 16 vCPUs (Intel Xeon).", "HSE06 ground state, with core levels and field gradients, in VASP (168 atoms): 2,988 s on 16 vCPUs (AMD EPYC)."]}